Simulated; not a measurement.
{"formula": "LaCuW2O8", "space_group": "P-1", "property": "phonon spectrum", "method": {"name": "harmonic phonons by finite displacements in r²SCAN", "program": "The DFT code for the forces and phonopy 4.13 for the interpolation, with our own scripts for the force constants and sums", "known_error": "In our tests of r²SCAN on insulators without moments, the highest optical frequency at Γ, without any longitudinal shift, was typically 1.3% from the measured one (91 crystals) and the entropy at 298 K 1.2% (62), with nine in ten within about 6 and 4%, but one soft polar mode was 30% too low."}, "notes": ["The force constants are from frozen waves at 8 distinct wavevectors, on a superlattice that is at least 14 Å across.", "The LO–TO splitting is from Born charges and ε∞ found by perturbation theory with r²SCAN.", "The optical frequencies at Γ are without the shift of the longitudinal modes.", "The sums over the modes are given whether or not the crystal survives to each temperature, and leave out anharmonicity and thermal expansion.", "An instability between the calculated wavevectors could be missed, as could a weak one to a uniform strain.", "The Debye temperature is that of a Debye spectrum with the same mean frequency, and can lie far from the usual one, which rests on the sound waves.", "The dispersion's lines are in the reciprocal axes of the conventional cell, and run from Γ up to the wave that doubles the primitive cell. A point with * is interpolated, which is least sure for the lowest branches, and can make a real mode imaginary. At ζ = 0 the longitudinal modes have their shift for that direction.", "Wavevectors q are in the reciprocal axes of the conventional cell.", "The values leave out spin–orbit coupling.", "The remaining notes are on the crystal's structure and ground state.", "r²SCAN binds monovalent Cu in oxides too weakly against divalent Cu and the metal, by about 0.1 eV for each Cu atom in our test against measurement. So it makes Cu₂O unstable against CuO and Cu, though the real one is stable.", "r²SCAN puts Cu's and Ag's filled d levels too high, so such a compound's gap is typically 0.8 to 1.5 eV too narrow, and can close."], "values": {"has_imaginary_modes": false, "highest_frequency_cm-1": 953, "optical_frequencies_at_gamma_cm-1": [58, 77, 80, 80, 82, 89, 95, 100, 100, 109, 112, 115, 117, 129, 140, 141, 152, 167, 169, 182, 186, 193, 193, 198, 209, 212, 218, 232, 249, 259, 262, 270, 293, 299, 304, 307, 318, 324, 335, 338, 347, 348, 354, 368, 372, 374, 395, 420, 439, 497, 503, 528, 533, 580, 589, 652, 657, 694, 697, 762, 776, 796, 797, 819, 823, 884, 892, 912, 925], "highest_longitudinal_frequency_at_gamma_cm-1": 953, "frequencies_at_zone_boundary_cm-1": {"q = (1/2, 0, 1/2)": [37, 57, 67, 69, 71, 82, 83, 89, 92, 94, 102, 104, 115, 116, 123, 132, 133, 143, 148, 158, 167, 171, 178, 180, 190, 195, 205, 213, 217, 228, 230, 244, 256, 264, 272, 287, 292, 301, 302, 318, 322, 336, 346, 347, 354, 355, 375, 377, 387, 387, 422, 442, 500, 505, 535, 543, 586, 619, 655, 656, 685, 710, 760, 782, 786, 811, 817, 872, 886, 888, 920, 924], "q = (1/2, 0, 0)": [42, 47, 54, 65, 74, 76, 85, 88, 92, 95, 102, 105, 106, 117, 126, 130, 137, 138, 149, 160, 165, 170, 181, 185, 193, 194, 196, 205, 219, 225, 240, 246, 254, 261, 269, 293, 295, 297, 312, 327, 333, 333, 338, 342, 350, 353, 372, 377, 381, 387, 421, 445, 510, 520, 532, 535, 578, 595, 660, 662, 691, 729, 768, 780, 781, 788, 840, 858, 886, 888, 921, 928], "q = (0, 1/2, 1/2)": [43, 51, 66, 67, 70, 83, 84, 87, 91, 97, 99, 107, 114, 118, 119, 128, 136, 139, 140, 144, 159, 171, 176, 181, 193, 201, 203, 209, 212, 215, 232, 252, 261, 262, 284, 290, 301, 308, 321, 326, 327, 328, 333, 340, 357, 359, 369, 372, 381, 395, 432, 445, 495, 510, 531, 537, 581, 594, 655, 658, 689, 702, 755, 774, 796, 813, 837, 862, 884, 892, 913, 938], "q = (0, 1/2, 0)": [46, 53, 54, 57, 73, 77, 90, 90, 91, 100, 101, 108, 110, 112, 123, 126, 129, 135, 146, 148, 168, 172, 188, 191, 194, 196, 197, 210, 210, 212, 226, 247, 253, 257, 274, 295, 299, 300, 309, 321, 336, 342, 343, 348, 355, 357, 372, 374, 385, 390, 416, 440, 497, 507, 530, 542, 584, 650, 659, 659, 692, 692, 761, 773, 809, 813, 840, 847, 885, 893, 916, 918], "q = (0, 0, 1/2)": [51, 53, 59, 63, 68, 72, 81, 89, 91, 96, 103, 104, 109, 112, 126, 132, 136, 139, 154, 154, 165, 171, 177, 188, 193, 197, 199, 216, 218, 219, 232, 243, 254, 260, 277, 295, 295, 304, 310, 323, 328, 331, 337, 350, 356, 357, 372, 376, 388, 391, 424, 449, 503, 504, 530, 536, 597, 609, 655, 656, 695, 703, 753, 774, 791, 813, 838, 842, 887, 891, 921, 947], "q = (1/2, 1/2, 0)": [55, 60, 63, 65, 67, 80, 81, 94, 96, 99, 101, 104, 110, 115, 120, 129, 131, 145, 149, 152, 168, 177, 179, 181, 189, 195, 202, 207, 220, 229, 232, 244, 248, 249, 258, 294, 297, 300, 312, 323, 325, 335, 337, 347, 348, 358, 374, 384, 385, 393, 420, 442, 497, 513, 537, 541, 592, 602, 656, 660, 697, 718, 761, 766, 806, 809, 837, 848, 885, 890, 908, 926], "q = (1/2, 1/2, 1/2)": [57, 59, 64, 73, 77, 82, 85, 85, 96, 97, 100, 115, 117, 122, 124, 130, 137, 137, 139, 158, 167, 173, 183, 188, 189, 194, 204, 211, 222, 224, 230, 249, 252, 259, 266, 291, 297, 299, 317, 324, 329, 333, 335, 343, 350, 357, 374, 376, 379, 387, 423, 440, 502, 518, 532, 536, 575, 607, 658, 667, 683, 703, 758, 765, 794, 808, 838, 875, 885, 890, 919, 928]}, "dispersion_cm-1": {"(ζ, 0, 0)": {"ζ = 0": [0, 0, 0, 58, 77, 80, 80, 82, 89, 95, 100, 100, 109, 112, 115, 121, 129, 141, 147, 154, 167, 178, 182, 191, 193, 194, 205, 209, 212, 220, 232, 249, 259, 262, 270, 295, 302, 304, 316, 324, 330, 335, 337, 347, 351, 356, 368, 372, 374, 395, 420, 439, 497, 520, 533, 554, 580, 589, 652, 658, 694, 716, 762, 776, 797, 802, 819, 867, 886, 892, 925, 925], "ζ = 1/4*": [26, 29, 59, 61, 73, 76, 86, 88, 92, 95, 96, 102, 108, 110, 116, 124, 131, 141, 150, 159, 167, 175, 179, 186, 190, 192, 204, 211, 213, 224, 235, 251, 254, 262, 269, 294, 299, 301, 313, 324, 333, 334, 338, 343, 349, 357, 370, 376, 376, 392, 420, 442, 502, 522, 533, 543, 579, 593, 658, 659, 692, 723, 765, 776, 789, 797, 829, 864, 885, 891, 922, 927], "ζ = 1/2": [42, 47, 54, 65, 74, 76, 85, 88, 92, 95, 102, 105, 106, 117, 126, 130, 137, 138, 149, 160, 165, 170, 181, 185, 193, 194, 196, 205, 219, 225, 240, 246, 254, 261, 269, 293, 295, 297, 312, 327, 333, 333, 338, 342, 350, 353, 372, 377, 381, 387, 421, 445, 510, 520, 532, 535, 578, 595, 660, 662, 691, 729, 768, 780, 781, 788, 840, 858, 886, 888, 921, 928]}, "(0, ζ, 0)": {"ζ = 0": [0, 0, 0, 58, 77, 80, 81, 82, 89, 95, 100, 103, 110, 112, 115, 117, 129, 141, 147, 158, 167, 179, 182, 186, 193, 193, 198, 209, 212, 219, 232, 254, 259, 262, 271, 294, 300, 304, 312, 321, 324, 337, 344, 347, 353, 362, 368, 372, 375, 395, 420, 439, 497, 515, 533, 537, 580, 652, 655, 657, 694, 702, 762, 796, 797, 808, 819, 850, 888, 892, 912, 925], "ζ = 1/4*": [27, 30, 53, 60, 72, 78, 83, 86, 91, 92, 103, 104, 108, 114, 118, 123, 128, 139, 145, 155, 166, 179, 184, 188, 193, 195, 197, 210, 212, 217, 228, 250, 257, 258, 273, 296, 298, 301, 308, 322, 333, 341, 343, 349, 352, 356, 371, 374, 378, 393, 418, 439, 497, 511, 531, 540, 582, 651, 657, 658, 692, 698, 762, 780, 807, 813, 827, 850, 886, 893, 913, 923], "ζ = 1/2": [46, 53, 54, 57, 73, 77, 90, 90, 91, 100, 101, 108, 110, 112, 123, 126, 129, 135, 146, 148, 168, 172, 188, 191, 194, 196, 197, 210, 210, 212, 226, 247, 253, 257, 274, 295, 299, 300, 309, 321, 336, 342, 343, 348, 355, 357, 372, 374, 385, 390, 416, 440, 497, 507, 530, 542, 584, 650, 659, 659, 692, 692, 761, 773, 809, 813, 840, 847, 885, 893, 916, 918]}, "(0, 0, ζ)": {"ζ = 0": [0, 0, 0, 58, 77, 80, 80, 82, 89, 97, 100, 103, 112, 114, 115, 118, 129, 141, 141, 160, 167, 182, 184, 186, 193, 197, 203, 209, 212, 220, 232, 249, 259, 262, 270, 295, 300, 304, 309, 324, 324, 337, 344, 347, 354, 366, 368, 372, 382, 395, 432, 439, 497, 518, 531, 533, 580, 619, 652, 657, 694, 700, 762, 776, 797, 819, 823, 833, 886, 892, 925, 945], "ζ = 1/4*": [29, 35, 52, 61, 69, 78, 82, 87, 92, 94, 99, 104, 106, 112, 119, 129, 131, 140, 147, 159, 166, 177, 181, 189, 194, 195, 199, 212, 215, 219, 231, 247, 258, 260, 273, 295, 300, 301, 308, 323, 325, 336, 341, 346, 356, 361, 373, 374, 385, 393, 425, 445, 499, 513, 530, 535, 587, 615, 654, 656, 694, 701, 758, 774, 793, 815, 831, 840, 886, 892, 923, 946], "ζ = 1/2": [51, 53, 59, 63, 68, 72, 81, 89, 91, 96, 103, 104, 109, 112, 126, 132, 136, 139, 154, 154, 165, 171, 177, 188, 193, 197, 199, 216, 218, 219, 232, 243, 254, 260, 277, 295, 295, 304, 310, 323, 328, 331, 337, 350, 356, 357, 372, 376, 388, 391, 424, 449, 503, 504, 530, 536, 597, 609, 655, 656, 695, 703, 753, 774, 791, 813, 838, 842, 887, 891, 921, 947]}}, "density_of_states": {"bin_width_cm-1": 50, "percent_of_modes": [2, 13, 12, 10, 8, 7, 10, 8, 3, 1, 5, 2, 1, 4, 1, 4, 3, 4, 3, 0]}, "mean_frequency_cm-1": 356, "mean_frequency_by_element_cm-1": {"La": 127, "Cu": 138, "W": 194, "O": 452}, "debye_temperature_of_the_mean_frequency_K": 682, "widest_gap_cm-1": 45, "branch_groups": [{"branches": 50, "range_cm-1": [0, 396], "kinetic_energy_percent": {"O": 54, "W": 22, "La": 12, "Cu": 12}}, {"branches": 2, "range_cm-1": [416, 450], "kinetic_energy_percent": {"O": 97}}, {"branches": 4, "range_cm-1": [495, 554], "kinetic_energy_percent": {"O": 95}}, {"branches": 4, "range_cm-1": [575, 675], "kinetic_energy_percent": {"O": 95}}, {"branches": 2, "range_cm-1": [683, 729], "kinetic_energy_percent": {"O": 93}}, {"branches": 8, "range_cm-1": [753, 894], "kinetic_energy_percent": {"O": 94}}, {"branches": 2, "range_cm-1": [908, 953], "kinetic_energy_percent": {"O": 95}}], "zero_point_energy_meV_per_atom": 66.1, "vibrational_free_energy_meV_per_atom": {"50 K": 66, "100 K": 63, "200 K": 52, "298 K": 32, "600 K": -63, "1000 K": -245}, "vibrational_entropy_J_per_K_mol_atoms": {"50 K": 2.2, "100 K": 6.8, "200 K": 15.5, "298 K": 22.5, "600 K": 37.3, "1000 K": 49.4}, "isochoric_heat_capacity_J_per_K_mol_atoms": {"50 K": 4.3, "100 K": 9.4, "200 K": 15.7, "298 K": 19.0, "600 K": 22.9, "1000 K": 24.2}, "isochoric_specific_heat_at_298_K_J_per_g_K": 0.327, "mean_on_site_force_constant_N_per_m": {"La": 158, "Cu": 109, "W": 785, "O": 249}, "rms_displacement_along_one_axis_at_298_K_Å": {"La": 0.078, "Cu": 0.121, "W": 0.071, "O": 0.097}, "rms_displacement_along_one_axis_at_0_K_Å": {"La": 0.034, "Cu": 0.052, "W": 0.029, "O": 0.059}, "rms_displacement_by_axis_at_298_K_Å": {"La": {"a": 0.076, "b": 0.079, "c": 0.081}, "Cu": {"a": 0.079, "b": 0.137, "c": 0.122}, "W": {"a": 0.068, "b": 0.07, "c": 0.076}, "O": {"a": 0.092, "b": 0.097, "c": 0.102}}}, "structure": {"cell": {"a": 7.235, "b": 7.453, "c": 7.653, "alpha": 115.33, "beta": 115.44, "gamma": 90.98}, "sites": [["La", "2i", 0.1797, 0.2823, 0.4537], ["Cu", "2i", 0.2252, 0.6914, -0.0341], ["W", "2i", 0.2703, 0.2999, 0.0312], ["W", "2i", 0.3565, 0.9002, 0.7074], ["O", "2i", 0.052, 0.3092, 0.0883], ["O", "2i", 0.1495, 0.9962, 0.8041], ["O", "2i", 0.1802, 0.6476, 0.5567], ["O", "2i", 0.1987, 0.371, 0.8189], ["O", "2i", 0.2942, 0.9856, 0.5136], ["O", "2i", 0.3883, 0.1683, 0.2531], ["O", "2i", 0.4611, 0.5292, 0.2636], ["O", "2i", 0.4814, 0.8261, 0.0116]], "relaxed_in": "r²SCAN", "starting_structure": "a measured one from the Crystallography Open Database"}, "ground_state": {"method": "r²SCAN", "program": "dft", "energy_above_hull_meV_per_atom": 13, "magnetic_order": "none"}, "notes_on_the_results": {"notes": ["The zone's boundary is listed only where a wave doubles the cell. The softest mode there has 48% of its kinetic energy on W, 20% on La, 18% on Cu and 14% on O, and moves the atoms mostly along b. Cu moves furthest."]}, "run_times": {"this_property": ["r²SCAN single point, 334 runs: from 14 s (24 atoms, 96 k-points) to 3.9 min (48 atoms, 48 k-points) on 16 vCPUs, summing to 5.7 h.", "r²SCAN DFPT permittivity and Born charges with their ground state (24 atoms, 48 k-points, further k-points of its own for the field's response): 7 s on one H100 GPU.", "phonopy, phonon spectrum and thermal properties from given force constants (24 atoms): 36 s on 4 vCPUs (Intel Xeon).", "phonopy, phonon density of states from given force constants (24 atoms): 16 s on 4 vCPUs (Intel Xeon).", "phonopy, phonon dispersion from given force constants (24 atoms): 2 s on 4 vCPUs (Intel Xeon).", "Together these used 92 vCPU-hours and 7 s of an H100."]}}